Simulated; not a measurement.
{"formula": "CsAsH2", "space_group": "Pmmn", "property": "orbital make-up of the electronic states", "method": {"name": "r²SCAN+rVV10, with Löwdin's projections of the states", "program": "our DFT code", "known_error": "In our tests on 61 crystals, our DFT code and VASP agreed within 0.05 eV on a centre and 1 point on a share nine times in ten, but another choice of orbitals often changes a share by 10 to 60% of itself, and typically moves a centre by 0.1 eV, or by 0.3 for an early metal's d and 0.7 for a metal's p."}, "notes": ["Our DFT code projects the states on free atoms' orbitals, made orthogonal by Löwdin's method, and our own script averages over energy, so counts and shares are approximate.", "A shell's centre is the mean energy of the middle 80% of its filled states, over all its element's atoms, and its marks are the means around their 10% and 90% points. Its count includes its share of the bonds, so a formally empty shell has one too.", "Energies are from the valence-band top, and states are counted down to −12 eV, or −17 for Cs 5p, As 4s and As 4p. A shell may have gaps between its marks, so its centre is a mean and needn't be a level. Weight in a distant band can pull a mark far out, and the centre too.", "The shares of the highest filled and the lowest empty state are means over any states that are degenerate with them. Those within 0.3 eV can differ, since a flatter band nearby can outweigh that state.", "The empty d shell of Cs isn't projected on, so the other atoms' shares take in part of that weight.", "These states are calculated without spin–orbit coupling, which would split Cs 5p.", "The remaining notes are on the crystal's structure and ground state.", "The gap in r²SCAN+rVV10 is typically 20 to 30% too narrow, by our tests."], "caution": "Some of these results are doubtful; see the notes after them.", "values": {"filled_shells": {"Cs 5p": {"electrons_per_atom": 6.0, "centre_eV": -8.8, "lower_mark_eV": -8.9, "upper_mark_eV": -8.7}, "As 4s": {"electrons_per_atom": 1.6, "centre_eV": -10.12, "lower_mark_eV": -11.4, "upper_mark_eV": -3.1}, "As 4p": {"electrons_per_atom": 4.0, "centre_eV": -2.23, "lower_mark_eV": -5.1, "upper_mark_eV": -0.4}, "H 1s": {"electrons_per_atom": 1.0, "centre_eV": -6.22, "lower_mark_eV": -11.4, "upper_mark_eV": -3.1}}, "shares_within_0.3_eV_of_the_valence_band_top_percent": {"As 4p": 94, "the rest": 6}, "shares_within_0.3_eV_of_the_conduction_band_bottom_percent": {"As 4p": 31, "H 1s": 23, "As 4s": 1, "the rest": 45}, "shares_of_the_highest_filled_state_percent": {"As 4p": 97, "the rest": 3}, "shares_of_the_lowest_empty_state_percent": {"As 4p": 33, "H 1s": 22, "the rest": 45}}, "structure": {"origin_choice": 2, "cell": {"a": 4.736, "b": 5.998, "c": 7.658}, "sites": [["Cs", "2a", 0.25, 0.25, 0.2453], ["As", "2a", 0.25, 0.25, 0.7644], ["H", "4f", 0.0182, 0.25, 0.6259]], "relaxed_in": "r²SCAN+rVV10", "starting_structure": "a calculated one from the Alexandria database"}, "ground_state": {"method": "r²SCAN+rVV10", "program": "our DFT code", "energy_above_hull_meV_per_atom": 24, "magnetic_order": "none"}, "notes_on_the_results": {"notes": ["The highest energy at which Cs 5p holds most of the states is −8.58 eV, and the next band begins 3.25 eV above that.", "The rest of the states lies in shells that aren't named, such as most elements' outer s, or in no orbital, as between the atoms. At the conduction-band bottom it is so large that the named shells are a poor description. Most metals' empty p shells aren't projected on, so their neighbours' counts and shares take in part of that weight.", "The remaining notes are on the crystal's structure and ground state.", "The crystal's relaxation began in space group Pnma with 16 atoms in the primitive cell, and ended within 0.03 Å of the higher symmetry of space group Pmmn.", "The crystal lies 24 meV per atom above another structure of this formula, one from our own calculations in space group Amm2."]}, "run_times": {"this_property": ["Our DFT code, r²SCAN+rVV10 single point with density of states (8 atoms, 120 k-points, 960-point k-mesh for the density of states): 16 s on 16 vCPUs (Intel Xeon)."]}}